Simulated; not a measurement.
{"formula": "GaSiSe", "space_group": "R-3m", "property": "surface energy and band edges", "of": {"face": "(0 0 0 1)", "termination": "Se, with Ga at 1.13 Å beneath it as cut"}, "method": {"name": "r²SCAN+rVV10 on a slab, with HSE06 for the band edges that are marked so", "program": "dft", "known_error": "In our tests on ten faces, ionisation energies were on average 0.4 eV off in HSE06 and 0.8 in r²SCAN, and up to 1.1 and 1.7 too low (MgO), and seven faces' affinities 0.3 and 0.4 eV off on average, and up to 0.9 and 1.2; the surface energy is untested."}, "notes": ["Layers, chains or molecules can stay where the learned potential left them, with forces under the limit, so the outer atoms' moves are unsure.", "The cut breaks no bond between nearest neighbours.", "The slab is bare and stoichiometric. A learned potential (PET-OMat) chose its cut and starting positions, from which r²SCAN+rVV10 relaxed it, with its middle held. A reconstruction may have been missed.", "The remaining notes are on the crystal's structure and ground state.", "The gap in r²SCAN+rVV10 is typically 20 to 30% too narrow, by our tests."], "values": {"surface_energy_J_per_m2": 0.13, "cleavage_energy_meV_per_A2": 16.5, "ionisation_energy_eV": 5.14, "electron_affinity_eV": 3.99, "ionisation_energy_hse06_eV": 5.34, "electron_affinity_hse06_eV": 3.78, "gap_at_face_eV": 1.15, "tensile_surface_stress_averaged_over_directions_N_per_m": 0.1, "outer_atoms_move_out_from_slab_middle_A": {"Se": 0.0}}, "structure": {"cell": {"a": 3.801, "c": 33.32}, "sites": [["Ga", "6c", 0, 0, 0.2503], ["Si", "6c", 0, 0, 0.1785], ["Se", "6c", 0, 0, 0.3825]], "relaxed_in": "r²SCAN+rVV10", "starting_structure": "a calculated one, made by putting other elements into a structure from the Materials Project or the Crystallography Open Database and relaxing it with the learned potential PET-OMat", "slab": {"atoms": 12, "thickness_A": 22.2, "surface_cell": {"a": 3.8, "b": 3.8, "gamma": 120.0}}}, "ground_state": {"method": "r²SCAN+rVV10", "program": "dft", "energy_above_hull_meV_per_atom": 4, "magnetic_order": "none"}, "run_times": {"this_property": ["The learned potential PET-OMat, first guess at the structure, which DFT may not use (6 atoms): 10 s on 4 vCPUs (Intel Xeon).", "The learned potential PET-OMat, screening and relaxations of candidate slabs (at most 128 atoms, 13 faces): 2.4 min on 16 vCPUs (AMD EPYC).", "r²SCAN+rVV10 relaxation in a fixed cell, 2 runs (25 k-points, cell with vacuum): 4 s (6 atoms, 3 steps) and 8 s (12 atoms, 2 steps) on 4 vCPUs.", "r²SCAN+rVV10 single point, 4 runs: from 4 s (6 atoms, 36 k-points, cell with vacuum) to 7 s (12 atoms, 36 k-points, cell with vacuum) on 4 vCPUs (Intel Xeon), summing to 22 s.", "r²SCAN+rVV10 single point with band energies, 3 runs: from 3 s (6 atoms, 64 k-points, bands at 1 k-point) to 11 s (12 atoms, 36 k-points, bands at 16 k-points, cell with vacuum) on 4 vCPUs (Intel Xeon), summing to 18 s.", "HSE06 single point with band energies (6 atoms, 98 k-points, bands at 1 k-point): 13 s on 16 vCPUs (Intel Xeon).", "HSE06 single point (6 atoms, 16 k-points, cell with vacuum): 5 s on 16 vCPUs (Intel Xeon).", "Together these used 47 vCPU-minutes."]}}